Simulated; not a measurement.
{"formula": "BaIrZn2Al", "space_group": "P4/mmm", "property": "optical response and colour of a metal", "method": {"name": "r²SCAN", "program": "dft", "known_error": "In our tests on 21 metals, its reflectance near 633 nm missed the measured one by 4 percentage points in the median, but by 19 to 28 in copper, TiN and AuAl₂, and in an earlier test by 38 in VN."}, "notes": ["The spectrum is that of independent particles, without local fields or spin–orbit coupling. The free electrons' damping isn't calculated, but taken as 0.1 eV. The transitions between bands are smeared by 0.1 eV, and their lifetimes, which would smooth peaks and dips, are left out.", "A reflectance is a flat surface's at normal incidence, and the colour is that of its mirror reflection in daylight. They and ε are means over polarisations. The film is free-standing and has that mean ε, and the sunlight is AM1.5G. The sphere is far smaller than the wavelength, and a value for a range is a mean over photon energy.", "The lowest plasmon is taken as the first energy at which ε₁ rises through zero with an ε₂ under 2, or under 5 if that zero is sharp. The strongest peak of energy loss can lie far higher. Over 8 eV ε₁ often grazes zero, so the plasmon can be many eV wide, and another zero could have counted. Its energy hasn't been tested against measurement."], "values": {"unscreened_plasma_energy_of_free_electrons_eV": 3.06, "least_unscreened_plasma_energy_over_polarisations_eV": 2.89, "polarisation_of_plasmon_and_onset": "along c", "lowest_plasmon_eV": 12.11, "interband_onset_eV": null, "reflectance_percent": {"450 nm": 42, "550 nm": 41, "633 nm": 38, "650 nm": 37}, "permittivity_at_633_nm": {"ε1": 14, "ε2": 7.5}, "interband_ε2": {"0.5 eV": 1.5, "0.75 eV": 4.1, "1 eV": 5.9, "1.25 eV": 2.6, "1.5 eV": 2.9, "2 eV": 8.0, "3 eV": 16, "5 eV": 7.9}, "colour_CIELAB": {"L*": 70, "a*": -2, "b*": -2, "C*": 3}, "sunlight_absorbed_by_an_opaque_piece_percent": 63, "daylight_through_a_10_nm_film_percent": 33, "width_of_hyperbolic_range_eV": 0.0, "absorption_of_a_small_sphere_in_water_um2_per_um3": {"400 to 700 nm": 8.5, "700 to 1350 nm": 4.0}, "mean_interband_ε2_from_800_to_2500_nm": 3.6}, "structure": {"cell": {"a": 4.932, "c": 4.728}, "sites": [["Ba", "1a", 0, 0, 0], ["Ir", "1d", 0.5, 0.5, 0.5], ["Zn", "2e", 0, 0.5, 0.5], ["Al", "1c", 0.5, 0.5, 0]], "relaxed_in": "r²SCAN", "starting_structure": "a calculated one from the Alexandria database"}, "ground_state": {"method": "r²SCAN", "program": "dft", "energy_above_hull_meV_per_atom": 53, "magnetic_order": "none"}, "notes_on_the_results": {"notes": ["The free electrons' plasma energy is 3.06 eV (2.9 across c and 3.4 along c). The plasmon is given for light polarised along c, where the crystal conducts best. That polarisation's ε₁ first rises through zero at 0.70 eV, but with an ε₂ of 12 that is too damped to count as a plasmon. The lowest zero that is sharp, or has little loss, is the plasmon at 12.11 eV. By axis, the lowest plasmons are: 0.80 eV across c and none under 8 eV (a zero at 0.70 eV is too damped) along c.", "Up to 8 eV, the mean ε₂ of the transitions between bands has local peaks of 6.7 at 0.9 eV and 16 at 3.1 eV. For light polarised along c, the ε₂ of the transitions between bands is already over 1 at 0.3 eV, the lowest energy that is looked at, so no onset is given. A clear window, in which it stays under 1 just above the plasmon, is looked for only where the plasmon lies under 5 eV.", "At 633 nm, depending on the polarisation, it reflects 36% across c and 40% along c, a contrast of 4 points.", "Between 0.5 and 5 eV, a small sphere of it in water absorbs with its most prominent peak at 0.72 eV, where its cross-section for each volume is 20 μm² per μm³ and ε is −3.2 + 2.8i for the polarisation that absorbs most. By 5 eV that cross-section has risen further, to 62. The sphere's plasmon needs ε₁ near −3.5 and a small ε₂.", "From 3.21 eV to 4.58 eV, ε₁ is negative for one polarisation and positive for another, and that is the widest of several such stretches. But to count as hyperbolic it has to be larger in size than ε₂ in both, and no such range is 0.05 eV wide. Within that stretch it comes nearest at 3.52 eV, where ε is 3.1 + 12i across c and −3.1 + 12i along c."]}, "run_times": {"this_property": ["r²SCAN single point with independent-particle optics (5 atoms, 500 k-points, 71 bands, k·p interpolation between the k-points): 81 s on 4 vCPUs (Intel Xeon)."]}}